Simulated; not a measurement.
{"material": "amorphous In₆₄Zn₂₃W₁₃ oxide", "family": "amorphous oxide semiconductors", "design": {"base": "In", "second": "Zn", "second_percent": 23, "third": "W", "third_percent": 13, "fourth": null, "fourth_percent": 0}, "nominal_atomic_percent": {"In": 24.81, "O": 61.24, "W": 5.04, "Zn": 8.91}, "method": "One cell of this glass, which learned potentials quenched from the melt and DFT then relaxed. One cell's values scatter about the glass's. Springs kept the hot anions from pairing. So fast a quench leaves more disorder than a real glass has, and the composition may really crystallise or unmix. VASP then calculated the cells in r²SCAN+rVV10 at one k-point, without spin. A cell counts as relaxed if no force is over 0.15 eV/Å. A learned potential proposes how the ions follow a strain or a field, and directions in which it slides are pinned. That can leave one cell's modulus a fifth too high. The moduli are Voigt's averages, an upper bound. Neighbours are counted within 1.32 times the cation's usual distance to its three nearest anions, and their means are over the cations. The mean bond length averages each kind of bond's median. The formation energy is from the elements' crystals and molecules, whose runs had their own cutoff and k-meshes, with no correction. The electrons' responses are plain r²SCAN's. ε∞ is from our DFT code, by perturbation theory on a 3×3×3 mesh, with the cells as VASP had relaxed them. The ions' part of κ is VASP's, with Born charges from a finite field at one k-point. The spectrum is VASP's, of independent electrons on a 3×3×3 mesh, with the empty bands raised by HSE06's shift. Tauc's line is fitted where α is 30,000 to 200,000 per cm, and no gap is given where it ends well below the cells' lowest transitions. The index is at 633 nm, from our DFT code's ε∞, with that spectrum's dispersion.", "check_against_measurements": {"summary": "Against measurements on dense films and bulk glasses of oxides and oxynitrides, this method's mean error, and its root-mean-square error in a change, were: density 1% low and 5% (45 cases); Young's modulus 18% low and 21% (29 cases); index 1% high and 3% (34 cases); dielectric constant κ 3% low and 37% (76 cases); Tauc gap 13% low and 23% (31 cases, and 1 with no value). Over amorphous materials of all sorts, they were 1% high and 2% for 50 bond lengths, and 1% high and 13% for 53 coordination numbers. No formation energy or thermal conductivity was compared. Those cases had ε∞ from VASP's finite field at one k-point, so the index and κ with our DFT code's ε∞ haven't been compared with measurements.", "properties": {"density": {"bar": "met", "least_change_taken_as_resolved": "12%"}, "Young's modulus": {"bar": "missed, with an error in a change of 21% (23% among films), against a bar of 11% and 64% for predicting no change", "least_change_taken_as_resolved": "26%"}, "refractive index": {"bar": "missed, with an error in a change of 4.1% among films, against a bar of 3.5% and 19% for predicting no change", "least_change_taken_as_resolved": "7%"}, "dielectric constant κ": {"bar": "missed, with an error in a change of 37% (45% among films), against a bar of 15% and 90% for predicting no change", "least_change_taken_as_resolved": "57%"}, "mean bond length": {"bar": "missed, with an error in a change of 2.7% among films, against a bar of 2% and 22% for predicting no change", "least_change_taken_as_resolved": "4%"}, "mean coordination number": {"bar": "missed, with an error in a change of 13% (15% among films), against a bar of 10% and 69% for predicting no change", "least_change_taken_as_resolved": "17%"}}}, "atoms_in_the_cell": {"In": 26, "O": 63, "W": 5, "Zn": 9}, "density_g_per_cm3": 6.805, "youngs_modulus_gpa": 92.417, "mean_coordination": 5.275, "mean_bond_length_angstrom": 2.091, "formation_energy_ev_per_atom": -1.832, "static_dielectric_constant": 17.929, "refractive_index": 2.185, "tauc_gap_ev": 2.936, "bulk_modulus_gpa": 97.826, "shear_modulus_gpa": 34.419, "electronic_dielectric_constant": 4.517, "hse06_gap_between_levels_at_gamma_ev": 2.701, "failures": [], "structure_from_the_learned_potential": {"cubic_cell_side_angstrom": 11.049, "positions_angstrom": {"In": [[0.834, 3.765, 8.554], [3.134, 10.303, 4.411], [9.363, 4.635, 10.177], [3.395, 7.499, 1.776], [5.004, 7.868, 5.42], [5.89, 4.645, 8.52], [3.659, 2.24, 8.394], [7.157, 10.415, 10.597], [6.811, 2.968, 0.107], [8.925, 8.032, 0.736], [1.806, 9.247, 7.131], [3.224, 6.58, 8.736], [3.128, 4.026, 11.021], [9.638, 1.281, 0.971], [3.304, 4.392, 5.843], [0.757, 6.514, 0.131], [1.648, 2.008, 2.885], [9.435, 4.663, 2.392], [8.958, 7.634, 4.567], [6.57, 5.047, 5.462], [4.971, 0.657, 1.906], [7.481, 7.5, 8.205], [0.348, 9.801, 2.146], [1.349, 7.495, 4.234], [9.244, 1.253, 8.514], [8.041, 10.488, 3.133]], "O": [[4.969, 3.791, 4.557], [9.872, 3.162, 8.715], [7.8, 1.274, 10.282], [5.189, 9.948, 5.032], [1.66, 2.197, 7.387], [6.732, 7.246, 0.767], [5.668, 0.74, 7.013], [7.99, 8.032, 2.668], [1.569, 6.577, 2.163], [9.148, 7.747, 6.763], [6.579, 10.521, 1.588], [9.699, 6.068, 0.827], [2.919, 3.535, 1.971], [7.58, 3.263, 5.579], [4.89, 3.314, 7.134], [10.528, 2.733, 5.482], [10.688, 8.562, 3.7], [0.621, 7.618, 6.246], [2.676, 4.713, 7.964], [4.843, 3.349, 9.955], [2.899, 6.067, 10.818], [0.709, 0.576, 4.199], [9.704, 5.695, 4.205], [1.012, 6.962, 8.955], [6.817, 6.895, 4.531], [3.466, 0.866, 3.199], [7.282, 5.161, 2.663], [11.044, 8.462, 0.397], [10.923, 9.12, 8.085], [0.444, 4.604, 10.444], [2.119, 2.68, 4.967], [10.58, 0.534, 6.844], [9.417, 6.551, 9.013], [3.219, 8.648, 8.5], [4.646, 6.014, 6.206], [1.856, 10.198, 10.307], [5.009, 7.921, 3.124], [8.919, 3.271, 0.837], [8.313, 9.672, 5.062], [0.694, 0.796, 1.425], [3.883, 8.611, 0.164], [10.926, 5.237, 7.097], [2.929, 8.419, 5.403], [2.259, 9.121, 2.826], [5.79, 2.53, 1.774], [2.172, 2.525, 9.936], [8.17, 8.743, 9.922], [6.39, 8.799, 6.898], [7.288, 5.612, 7.329], [1.766, 5.434, 4.718], [10.444, 0.512, 10.087], [7.314, 4.572, 10.037], [3.587, 0.196, 8.504], [0.173, 3.619, 2.823], [5.335, 6.623, 9.02], [6.964, 0.716, 4.748], [8.066, 10.856, 7.491], [9.314, 10.176, 1.411], [4.843, 5.745, 1.984], [9.009, 1.306, 2.986], [4.114, 0.39, 0.038], [5.541, 9.614, 9.62], [2.143, 10.997, 6.14]], "W": [[6.631, 10.577, 6.18], [3.676, 10.115, 9.901], [6.417, 6.752, 2.513], [10.706, 6.923, 7.71], [0.824, 1.467, 5.83]], "Zn": [[9.599, 9.812, 6.703], [10.991, 9.654, 9.91], [1.69, 4.801, 2.852], [8.764, 2.286, 4.546], [4.789, 3.882, 2.684], [10.997, 4.601, 5.139], [1.277, 1.009, 10.604], [5.873, 2.32, 5.616], [5.493, 7.785, 10.491]]}}, "structure_relaxed_by_dft": {"cubic_cell_side_angstrom": 11.031, "positions_angstrom": {"In": [[0.838, 3.749, 8.542], [3.158, 10.255, 4.377], [9.349, 4.635, 10.163], [3.382, 7.438, 1.747], [4.99, 7.827, 5.457], [5.882, 4.645, 8.478], [3.68, 2.199, 8.387], [7.154, 10.407, 10.566], [6.784, 2.981, 0.086], [8.907, 8.024, 0.74], [1.832, 9.25, 7.137], [3.241, 6.56, 8.701], [3.119, 4.031, 10.99], [9.623, 1.293, 0.973], [3.304, 4.371, 5.846], [0.743, 6.504, 0.139], [1.639, 2.002, 2.862], [9.411, 4.646, 2.393], [8.945, 7.631, 4.579], [6.607, 5.017, 5.436], [4.963, 0.683, 1.887], [7.471, 7.482, 8.207], [0.346, 9.796, 2.155], [1.343, 7.476, 4.225], [9.22, 1.269, 8.491], [8.002, 10.478, 3.121]], "O": [[4.971, 3.821, 4.547], [9.857, 3.171, 8.698], [7.761, 1.294, 10.233], [5.192, 9.888, 4.998], [1.683, 2.204, 7.352], [6.748, 7.25, 0.773], [5.626, 0.72, 7.004], [7.967, 8.03, 2.681], [1.547, 6.55, 2.166], [9.133, 7.751, 6.767], [6.548, 10.496, 1.573], [9.675, 6.057, 0.836], [2.911, 3.53, 1.957], [7.581, 3.227, 5.592], [4.878, 3.291, 7.114], [10.528, 2.74, 5.479], [10.663, 8.561, 3.708], [0.614, 7.609, 6.228], [2.675, 4.696, 7.966], [4.841, 3.351, 9.933], [2.899, 6.081, 10.802], [0.682, 0.574, 4.171], [9.694, 5.693, 4.201], [1.026, 6.96, 8.96], [6.804, 6.887, 4.542], [3.438, 0.843, 3.16], [7.272, 5.152, 2.698], [11.021, 8.448, 0.416], [10.929, 9.114, 8.075], [0.458, 4.59, 10.438], [2.14, 2.661, 4.933], [10.566, 0.543, 6.841], [9.406, 6.544, 9.01], [3.23, 8.622, 8.509], [4.619, 5.993, 6.279], [1.846, 10.157, 10.328], [4.972, 7.844, 3.148], [8.891, 3.27, 0.832], [8.286, 9.677, 5.057], [0.686, 0.788, 1.413], [3.89, 8.635, 0.203], [10.933, 5.237, 7.101], [2.922, 8.392, 5.417], [2.252, 9.077, 2.818], [5.782, 2.55, 1.768], [2.178, 2.515, 9.913], [8.187, 8.746, 9.893], [6.374, 8.787, 6.899], [7.298, 5.608, 7.298], [1.774, 5.419, 4.722], [10.415, 0.523, 10.064], [7.307, 4.578, 9.995], [3.52, 0.166, 8.469], [0.156, 3.593, 2.791], [5.355, 6.62, 9.017], [6.886, 0.709, 4.705], [8.05, 10.858, 7.463], [9.284, 10.168, 1.399], [4.854, 5.732, 1.905], [8.975, 1.306, 2.977], [4.114, 0.433, 0.008], [5.53, 9.612, 9.604], [2.15, 10.976, 6.094]], "W": [[6.619, 10.551, 6.17], [3.665, 10.095, 9.9], [6.406, 6.748, 2.523], [10.704, 6.933, 7.71], [0.84, 1.456, 5.811]], "Zn": [[9.601, 9.805, 6.683], [10.946, 9.639, 9.908], [1.674, 4.778, 2.862], [8.776, 2.264, 4.555], [4.77, 3.901, 2.676], [10.977, 4.61, 5.163], [1.281, 1.002, 10.576], [5.847, 2.3, 5.575], [5.478, 7.774, 10.495]]}}, "run_times": ["melt and quench on the learned potential PET-MAD-S 1.6, 6 runs (98 to 103 atoms): 2,505 to 5,281 s each on 16 vCPUs (AMD EPYC, Intel Xeon).", "r²SCAN response to a field in our DFT code, 4 runs (98 to 103 atoms): 30 to 40 s each on one H100."]}